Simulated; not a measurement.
{"formula": "Ca2MgAu2Ga3", "space_group": "Cm", "property": "Bader charges", "method": {"name": "r²SCAN, with Bader's analysis of the density", "program": "our DFT code", "known_error": "In our tests on over 100 crystals, our DFT code's and VASP's mean charges of an element differed by 0.01 e in the median, and by about 0.3 e at most, in perchlorates, where our DFT code's match a calculation with all the electrons."}, "notes": ["Sites are numbered by element in the order of the structure's list, and are given only where an element's atoms differ by 0.05 e or more.", "A Bader charge is not an oxidation state: in a salt it's usually smaller, and in an alloy it also counts how the atoms share the space.", "Our own script averages the atoms' charges, and gives any maximum of the density on a bond between two like atoms of a non-metal or metalloid to those atoms.", "Electrons between the atoms, as in an electride, count as an atom's unless the density has a maximum there.", "The values leave out spin–orbit coupling."], "structure": {"cell": {"a": 10.337, "b": 4.435, "c": 7.155, "beta": 92.19}, "sites": [["Ca", "2a", 0, 0, 0], ["Ca", "2a", 0.1573, 0, 0.5242], ["Mg", "2a", 0.4345, 0, 0.3197], ["Au", "2a", 0.2877, 0, -0.0012], ["Au", "2a", 0.8682, 0, 0.5328], ["Ga", "2a", 0.4484, 0, 0.7114], ["Ga", "2a", 0.7026, 0, 0.8282], ["Ga", "2a", 0.7175, 0, 0.2117]], "relaxed_in": "r²SCAN", "starting_structure": "a calculated one from the Open Quantum Materials Database"}, "values": {"mean_charges_e": {"Ca": 1.38, "Mg": 1.44, "Au": -1.69, "Ga": -0.27}, "charges_of_unlike_sites_e": {"Au1": -1.6, "Au2": -1.77, "Ga1": -0.19, "Ga2": -0.07, "Ga3": -0.56}, "mean_basin_volumes_Å3": {"Ca": 14.1, "Mg": 8.0, "Au": 30.7, "Ga": 22.2}}, "ground_state": {"method": "r²SCAN", "program": "our DFT code", "energy_above_hull_meV_per_atom": 55, "magnetic_order": "none"}, "run_times": {"this_property": ["Our DFT code, r²SCAN single point with Bader charges (8 atoms, 576 k-points): 20 s on 16 vCPUs (AMD EPYC)."]}}